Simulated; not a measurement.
{"series": "The electrons' wind on dissolved W in conductors for wiring", "what_changes": "the conductor, and the jump where it has several", "about": "These values are gathered from the members' own records, and the series may have further members that aren't given here. A pair of members is compared in the methods that have both. The methods disagree on it if two put it in opposite orders, each by more than any stated margin, and it's otherwise too close to tell if one is within that margin. Signs are counted likewise. A percentage is null where the mean size is within the margin. Agreement between methods doesn't show that they're right.", "quantities": [{"quantity": "the wind's coefficient K, in µΩ·cm, for a current along the jump", "methods_and_checks": ["By our own script, with one relaxation time, on Hamiltonians from plane-wave PAW DFT, for a named jump into a vacancy in the bulk. K is the current's work over the whole jump, divided by the jump's length, the charge e and the current density. It's negative where the atom is pushed along the electrons' flow, towards the anode, and K over the metal's resistivity is the wind's part of this jump's effective charge Z*. The field's direct force isn't in it. An element's measured Z* combines all the jumps that carry it through the crystal, and a solute's also has the flow of vacancies around it. This method missed its lab check. Against 14 firmly measured effective charges times resistivities, nearly all in noble or simple metals, the main method had the wrong sign in 1 (sodium, whose cold cell distorted), and erred by a factor of 1.7 on average, with a wrong sign counted as tenfold. Against 14 less certain ones it had the wrong sign in 4, and the factor was 3.3. In transition metals its sign was wrong in 3 of 4. Most measurements include the direct force, and laboratories differ severalfold. We found none for Ru, Mo, Rh, Ir, W or a compound."], "members": [{"member": "W's jump of 2.53 Å along [0 0.5 0.5] in Cu", "r²SCAN": -947.0, "PBEsol": -951.0, "RPBE": -1023.0, "LAK": -952.0}, {"member": "W's jump of 2.64 Å along [0.33 0.67 0.5] in Ru", "note": "With its copies this jump leads through the whole crystal. For a current along c, r²SCAN gives 149. For a current across c, r²SCAN gives 153. K's real sign may be the opposite, since this method often had the wrong sign against the few, uncertain measurements in transition metals.", "r²SCAN": 150.0, "PBEsol": 139.0, "RPBE": 147.0, "LAK": 165.0}, {"member": "W's jump of 2.69 Å along [0 0.5 0.5] in Rh", "note": "K's real sign may be the opposite, since this method often had the wrong sign against the few, uncertain measurements in transition metals.", "r²SCAN": 122.0, "PBEsol": 127.0, "RPBE": 128.0, "LAK": 112.0}, {"member": "W's jump of 2.70 Å along [1 1 0] in Ru", "note": "With its copies this jump leads only within layers. K's real sign may be the opposite, since this method often had the wrong sign against the few, uncertain measurements in transition metals.", "r²SCAN": 151.0, "PBEsol": 145.0, "RPBE": 152.0, "LAK": 160.0}, {"member": "W's jump of 2.72 Å along [0 0.5 0.5] in Ir", "note": "K's real sign may be the opposite, since this method often had the wrong sign against the few, uncertain measurements in transition metals.", "r²SCAN": 163.0, "PBEsol": 163.0, "RPBE": 165.0, "LAK": 164.0}, {"member": "W's jump of 2.73 Å along [0.5 0.5 0.5] in Mo", "note": "K's real sign may be the opposite, since this method often had the wrong sign against the few, uncertain measurements in transition metals. Our script's resistivity of the defect at rest is 36% above that of the program's own solver, so its models or its single relaxation time may not suit this case.", "r²SCAN": 81.0, "PBEsol": 83.0, "RPBE": 87.0, "LAK": 84.0}, {"member": "W's jump of 2.86 Å along [0.5 0.5 0.5] in Ta", "note": "K's real sign may be the opposite, since this method often had the wrong sign against the few, uncertain measurements in transition metals.", "r²SCAN": 114.0, "PBEsol": 116.0, "RPBE": 115.0, "LAK": 78.0}, {"member": "W's jump of 2.83 Å along [0 0.5 0.5] in Al", "r²SCAN": -1515.0, "PBEsol": -1502.0, "RPBE": -1511.0, "LAK": -1509.0}, {"member": "W's jump of 2.86 Å along [0.5 0.5 0.5] in Nb", "note": "K's real sign may be the opposite, since this method often had the wrong sign against the few, uncertain measurements in transition metals.", "r²SCAN": 109.0, "PBEsol": 100.0, "RPBE": 109.0, "LAK": 121.0}, {"member": "W's jump of 2.58 Å along [0.5 0.5 0.5] in V"}, {"member": "W's jump of 2.77 Å along [0 0.5 0.5] in Pd"}, {"member": "W's jump of 2.79 Å along [0 0.5 0.5] in Pt"}, {"member": "W's jump of 2.90 Å along [0 0.5 0.5] in Ag", "note": "The band itself, on fewer k-points, had its top at 1.12 eV. The functionals differ widely here. A magnetic defect's scattering depends on how near each puts its spin-split levels to the Fermi level, so the first one's value is no surer than the others'. The search found moments, which the wind's runs have, but the path was relaxed without them.", "r²SCAN": -530.0, "PBEsol": -853.0, "RPBE": -605.0}, {"member": "W's jump of 2.92 Å along [0 0.5 0.5] in Au", "note": "The band itself, on fewer k-points, had its top at 1.48 eV. The functionals differ widely here. A magnetic defect's scattering depends on how near each puts its spin-split levels to the Fermi level, so the first one's value is no surer than the others'. The search found moments, which the wind's runs have, but the path was relaxed without them. Even the cell's outer half moves by 0.07 Å (rms), so the strain fills the cell. ", "r²SCAN": -522.0, "PBEsol": -734.0, "RPBE": -615.0}]}]}